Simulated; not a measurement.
{"series": "Core levels after a step on β-Si₃N₄(0001) with 6.0 NH₂ and 6.0 NH per nm²: first a precursor of Al binds at N–H and loses Me as CH₄; and in this step NH₃ replaces the grafted group's Me with NH₂, releasing CH₄", "what_changes": "the rest of the precursor", "about": "These values are gathered from the members' own records, and the series may have further members that aren't given here. A pair of members is compared in the methods that have both. The methods disagree on it if two put it in opposite orders, each by more than any stated margin, and it's otherwise too close to tell if one is within that margin. Signs are counted likewise. A percentage is null where the mean size is within the margin. Agreement between methods doesn't show that they're right.", "quantities": [{"quantity": "Al 2p3/2 binding energy from the clean face's vacuum level, in eV", "methods_and_checks": ["Plane-wave PAW DFT in VASP 6.6.1, as the difference of total energies with and without a core hole, corrected on a surface for the hole's periodic images. Each functional takes the same structure, which r²SCAN+rVV10 in our DFT code relaxed, mostly from a learned potential's proposal. Each element's binding energies are tied to one measured line, so the functionals' agreement on their size shows little, and it's their changes between members that test them. The runs have a frozen core, and on our test molecules r²SCAN's 2p shifts of Al, Si, P and S were on average 6 to 7% larger than all-electron PySCF's, by up to 0.6 eV, and some metals' were off by as large a share or more. A small shift whose initial- and final-state parts nearly cancel can be off by a larger one. A member with unlike atoms of an element gives the sort that its note names. Unless the quantity names an element, that atom can be of another element from one member to the next, as the one that binds comes first. Outside metals each face has its own zero, its vacuum level, so a change of binding energy between faces includes that of their potentials, and spectra wouldn't show it as it stands. Members can differ in their site and coverage, and their own records have the known errors."], "members": [{"member": "AlMe₂(OiPr) monomer", "note": "2p3/2 of Al in C3H9AlNO, bonded to O and N, and to 3 N of the surface; its sort is unchecked against measurements", "r²SCAN": 77.48, "HSE06": 77.41, "PBEsol": 77.29}, {"member": "AlMe₂Cl monomer", "note": "2p3/2 of Al in AlClH2N, bonded to N and Cl, and to 3 N of the surface; its sort is unchecked against measurements", "r²SCAN": 77.87, "HSE06": 77.8, "PBEsol": 77.66}, {"member": "AlMe₃ monomer", "note": "2p3/2 of Al in CH5AlN, bonded to N and C, and to 3 N of the surface; its sort is unchecked against measurements", "r²SCAN": 77.05, "HSE06": 76.98, "PBEsol": 76.9}], "agreement": {"margin": 0.1, "all methods": {"on_each_member's_sign": {"agree": 3, "disagree": 0}, "on_each_pair's_order": {"agree": 3, "disagree": 0}}, "HSE06 against r²SCAN": {"on_each_member's_sign": {"agree": 3, "disagree": 0}, "on_each_pair's_order": {"agree": 3, "disagree": 0}, "mean_difference": -0.07, "mean_absolute_difference_as_percent_of_the_mean_size": 0.1, "mean_absolute_difference_in_changes_between_members_as_percent_of_their_mean_size": 0.0}, "PBEsol against r²SCAN": {"on_each_member's_sign": {"agree": 3, "disagree": 0}, "on_each_pair's_order": {"agree": 3, "disagree": 0}, "mean_difference": -0.183, "mean_absolute_difference_as_percent_of_the_mean_size": 0.2, "mean_absolute_difference_in_changes_between_members_as_percent_of_their_mean_size": 7.3}}}, {"quantity": "N 1s binding energy from the clean face's vacuum level, in eV", "methods_and_checks": ["Plane-wave PAW DFT in VASP 6.6.1, as the difference of total energies with and without a core hole, corrected on a surface for the hole's periodic images. Each functional takes the same structure, which r²SCAN+rVV10 in our DFT code relaxed, mostly from a learned potential's proposal. Each element's binding energies are tied to one measured line, so the functionals' agreement on their size shows little, and it's their changes between members that test them. The runs have a frozen core, and on our test molecules r²SCAN's 2p shifts of Al, Si, P and S were on average 6 to 7% larger than all-electron PySCF's, by up to 0.6 eV, and some metals' were off by as large a share or more. A small shift whose initial- and final-state parts nearly cancel can be off by a larger one. A member with unlike atoms of an element gives the sort that its note names. Unless the quantity names an element, that atom can be of another element from one member to the next, as the one that binds comes first. Outside metals each face has its own zero, its vacuum level, so a change of binding energy between faces includes that of their potentials, and spectra wouldn't show it as it stands. Members can differ in their site and coverage, and their own records have the known errors."], "members": [{"member": "AlMe₂(OiPr) monomer", "note": "1s of N in C3H9AlNO, bonded to 2 H and Al; its sort is unchecked against measurements", "r²SCAN": 401.48, "HSE06": 401.48, "PBEsol": 401.54}, {"member": "AlMe₂Cl monomer", "note": "1s of N in AlClH2N, bonded to 2 H and Al; its sort is unchecked against measurements", "r²SCAN": 401.82, "HSE06": 401.82, "PBEsol": 401.9}, {"member": "AlMe₃ monomer", "note": "1s of N in CH5AlN, bonded to 2 H and Al; its sort is unchecked against measurements", "r²SCAN": 401.73, "HSE06": 401.72, "PBEsol": 401.81}], "agreement": {"margin": 0.1, "all methods": {"on_each_member's_sign": {"agree": 3, "disagree": 0}, "on_each_pair's_order": {"agree": 2, "disagree": 0, "too_close_to_tell": 1}}, "HSE06 against r²SCAN": {"on_each_member's_sign": {"agree": 3, "disagree": 0}, "on_each_pair's_order": {"agree": 2, "disagree": 0, "too_close_to_tell": 1}, "mean_difference": -0.00333, "mean_absolute_difference_as_percent_of_the_mean_size": 0.0, "mean_absolute_difference_in_changes_between_members_as_percent_of_their_mean_size": 2.9}, "PBEsol against r²SCAN": {"on_each_member's_sign": {"agree": 3, "disagree": 0}, "on_each_pair's_order": {"agree": 2, "disagree": 0, "too_close_to_tell": 1}, "mean_difference": 0.0733, "mean_absolute_difference_as_percent_of_the_mean_size": 0.0, "mean_absolute_difference_in_changes_between_members_as_percent_of_their_mean_size": 5.9}}}, {"quantity": "C 1s binding energy from the clean face's vacuum level, in eV", "methods_and_checks": ["Plane-wave PAW DFT in VASP 6.6.1, as the difference of total energies with and without a core hole, corrected on a surface for the hole's periodic images. Each functional takes the same structure, which r²SCAN+rVV10 in our DFT code relaxed, mostly from a learned potential's proposal. Each element's binding energies are tied to one measured line, so the functionals' agreement on their size shows little, and it's their changes between members that test them. The runs have a frozen core, and on our test molecules r²SCAN's 2p shifts of Al, Si, P and S were on average 6 to 7% larger than all-electron PySCF's, by up to 0.6 eV, and some metals' were off by as large a share or more. A small shift whose initial- and final-state parts nearly cancel can be off by a larger one. A member with unlike atoms of an element gives the sort that its note names. Unless the quantity names an element, that atom can be of another element from one member to the next, as the one that binds comes first. Outside metals each face has its own zero, its vacuum level, so a change of binding energy between faces includes that of their potentials, and spectra wouldn't show it as it stands. Members can differ in their site and coverage, and their own records have the known errors."], "members": [{"member": "AlMe₂(OiPr) monomer", "note": "1s of C in C3H9AlNO, bonded to H, O and 2 C; its sort is unchecked against measurements", "r²SCAN": 290.39, "HSE06": 290.41, "PBEsol": 290.42}, {"member": "AlMe₃ monomer", "note": "1s of C in CH5AlN, bonded to 3 H and Al; its sort is unchecked against measurements", "r²SCAN": 287.39, "HSE06": 287.41, "PBEsol": 287.48}], "agreement": {"margin": 0.1, "all methods": {"on_each_member's_sign": {"agree": 2, "disagree": 0}, "on_each_pair's_order": {"agree": 1, "disagree": 0}}, "HSE06 against r²SCAN": {"on_each_member's_sign": {"agree": 2, "disagree": 0}, "on_each_pair's_order": {"agree": 1, "disagree": 0}, "mean_difference": 0.02, "mean_absolute_difference_as_percent_of_the_mean_size": 0.0, "mean_absolute_difference_in_changes_between_members_as_percent_of_their_mean_size": 0.0}, "PBEsol against r²SCAN": {"on_each_member's_sign": {"agree": 2, "disagree": 0}, "on_each_pair's_order": {"agree": 1, "disagree": 0}, "mean_difference": 0.06, "mean_absolute_difference_as_percent_of_the_mean_size": 0.0, "mean_absolute_difference_in_changes_between_members_as_percent_of_their_mean_size": 2.0}}}, {"quantity": "shift from the substrate's own line, of a surface atom that the species has changed, in eV", "methods_and_checks": ["Plane-wave PAW DFT in VASP 6.6.1, as the difference of total energies with and without a core hole, corrected on a surface for the hole's periodic images. Each functional takes the same structure, which r²SCAN+rVV10 in our DFT code relaxed, mostly from a learned potential's proposal. Each element's binding energies are tied to one measured line, so the functionals' agreement on their size shows little, and it's their changes between members that test them. The runs have a frozen core, and on our test molecules r²SCAN's 2p shifts of Al, Si, P and S were on average 6 to 7% larger than all-electron PySCF's, by up to 0.6 eV, and some metals' were off by as large a share or more. A small shift whose initial- and final-state parts nearly cancel can be off by a larger one. A member with unlike atoms of an element gives the sort that its note names. Unless the quantity names an element, that atom can be of another element from one member to the next, as the one that binds comes first. Outside metals each face has its own zero, its vacuum level, so a change of binding energy between faces includes that of their potentials, and spectra wouldn't show it as it stands. Members can differ in their site and coverage, and their own records have the known errors."], "members": [{"member": "AlMe₂(OiPr) monomer", "note": "1s of surface N bonded to 2 Si, and to Al of the species; its sort is unchecked against measurements", "r²SCAN": -0.47, "HSE06": -0.46, "PBEsol": -0.43}, {"member": "AlMe₂Cl monomer", "note": "1s of surface N bonded to 2 Si, and to Al of the species; its sort is unchecked against measurements", "r²SCAN": -0.38, "HSE06": -0.36, "PBEsol": -0.35}, {"member": "AlMe₃ monomer", "note": "1s of surface N bonded to 2 Si, and to Al of the species; its sort is unchecked against measurements", "r²SCAN": -0.49, "HSE06": -0.48, "PBEsol": -0.45}], "agreement": {"margin": 0.1, "all methods": {"on_each_member's_sign": {"agree": 3, "disagree": 0}, "on_each_pair's_order": {"agree": 0, "disagree": 0, "too_close_to_tell": 3}}, "HSE06 against r²SCAN": {"on_each_member's_sign": {"agree": 3, "disagree": 0}, "on_each_pair's_order": {"agree": 1, "disagree": 0, "too_close_to_tell": 2}, "mean_difference": 0.0133, "mean_absolute_difference_as_percent_of_the_mean_size": 3.0, "mean_absolute_difference_in_changes_between_members_as_percent_of_their_mean_size": null}, "PBEsol against r²SCAN": {"on_each_member's_sign": {"agree": 3, "disagree": 0}, "on_each_pair's_order": {"agree": 0, "disagree": 0, "too_close_to_tell": 3}, "mean_difference": 0.0367, "mean_absolute_difference_as_percent_of_the_mean_size": 8.2, "mean_absolute_difference_in_changes_between_members_as_percent_of_their_mean_size": null}}}]}